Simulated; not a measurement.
{"formula": "CsRb2Mg2Cl7", "space_group": "I4/mmm", "property": "spin–orbit splittings at the band edges", "method": {"name": "r²SCAN with spin–orbit coupling", "program": "dft", "known_error": "In our tests on 11 semiconductors with no atom heavier than tellurium, r²SCAN's split-off energies were typically 5% under the measured ones (in Carrier and Wei, arXiv:cond-mat/0403409), while its gaps are usually too narrow, and its spin splittings have had only one test against measurement (Sakano et al., arXiv:1205.3005)."}, "notes": ["The bands, and so the gap, were made self-consistent with spin–orbit coupling, with no atom moved.", "The crystal has an inversion, which with time reversal keeps every level twofold, so no band's spins are split.", "Coordinates of k are in the reciprocal axes of the conventional cell.", "The remaining notes are on the crystal's structure and ground state.", "The gap of a halide in r²SCAN+rVV10 is typically 25 to 35% too narrow, by our tests."], "values": {"r²SCAN_gap_without_the_coupling_eV": 5.51, "r²SCAN_gap_with_the_coupling_eV": 5.5, "valence_top_at": "zone-boundary point k = (0.5, 0.5, 0)", "conduction_bottom_at": "Γ", "valence_spin_splitting_meV": 0, "valence_spin_splitting_coefficient_α_eV_Å": 0, "conduction_spin_splitting_meV": 0, "conduction_spin_splitting_coefficient_α_eV_Å": 0}, "structure": {"cell": {"a": 4.997, "c": 26.132}, "sites": [["Cs", "2a", 0, 0, 0], ["Rb", "4e", 0, 0, 0.1833], ["Mg", "4e", 0, 0, 0.4016], ["Cl", "2b", 0, 0, 0.5], ["Cl", "4e", 0, 0, 0.3071], ["Cl", "8g", 0, 0.5, 0.0967]], "relaxed_in": "r²SCAN+rVV10", "starting_structure": "a calculated one from the Alexandria database"}, "ground_state": {"method": "r²SCAN+rVV10", "program": "dft", "energy_above_hull_meV_per_atom": 5, "magnetic_order": "none"}, "notes_on_the_results": {"notes": ["Without the coupling, neither edge is a threefold level that lies clear of the other bands, so no split-off energy is given."]}, "run_times": {"this_property": ["r²SCAN single point, 2 runs (12 atoms): 5 s (49 k-points) and 7 s (128 k-points) on 4 vCPUs (AMD EPYC).", "r²SCAN single point with band energies, 2 runs (12 atoms, 49 k-points): 9 s (bands at 49 k-points) and 12 s (bands at 14 k-points) on 4 vCPUs.", "r²SCAN+SOC single point with band energies (12 atoms, 49 k-points, with a search for the band edges over many further k-points): 15 s on 16 vCPUs (Intel Xeon).", "Together these used 6.2 vCPU-minutes."]}}